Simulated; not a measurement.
{"formula": "La2Rh4CuP3", "space_group": "P-4m2", "property": "Bader charges", "method": {"name": "r²SCAN, with Bader's analysis of the density", "program": "our DFT code", "known_error": "In our tests on over 100 crystals, our DFT code's and VASP's mean charges of an element differed by 0.01 e in the median, and by about 0.3 e at most, in perchlorates, where our DFT code's match a calculation with all the electrons."}, "notes": ["Sites are numbered by element in the order of the structure's list, and are given only where an element's atoms differ by 0.05 e or more.", "A Bader charge is not an oxidation state: in a salt it's usually smaller, and in an alloy it also counts how the atoms share the space.", "Our own script averages the atoms' charges, and gives any maximum of the density on a bond between two like atoms of a non-metal or metalloid to those atoms.", "Electrons between the atoms, as in an electride, count as an atom's unless the density has a maximum there."], "values": {"mean_charges_e": {"La": 1.6, "Rh": -0.44, "Cu": 0.05, "P": -0.5}, "charges_of_unlike_sites_e": {"Rh1": -0.27, "Rh2": -0.28, "Rh3": -0.61, "P1": -0.58, "P2": -0.46}, "mean_basin_volumes_Å3": {"La": 19.4, "Rh": 17.4, "Cu": 12.2, "P": 16.1}}, "structure": {"cell": {"a": 4.141, "c": 9.861}, "sites": [["La", "2g", 0, 0.5, 0.2587], ["Rh", "1a", 0, 0, 0], ["Rh", "1b", 0.5, 0.5, 0], ["Rh", "2g", 0, 0.5, 0.6298], ["Cu", "1c", 0.5, 0.5, 0.5], ["P", "1d", 0, 0, 0.5], ["P", "2g", 0, 0.5, 0.8656]], "relaxed_in": "r²SCAN", "starting_structure": "a calculated one from the Alexandria database"}, "ground_state": {"method": "r²SCAN", "program": "our DFT code", "energy_above_hull_meV_per_atom": 50, "magnetic_order": "none"}, "run_times": {"this_property": ["Our DFT code, r²SCAN single point with Bader charges (10 atoms, 576 k-points): 50 s on 4 vCPUs (AMD EPYC)."]}}